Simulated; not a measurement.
{"formula": "Ba3AlHO4", "space_group": "Pnma", "property": "orbital make-up of the electronic states", "method": {"name": "r²SCAN, with Löwdin's projections of the states", "program": "our DFT code", "known_error": "In our tests on 61 crystals, our DFT code and VASP agreed within 0.05 eV on a centre and 1 point on a share nine times in ten, but another choice of orbitals often changes a share by 10 to 60% of itself, and typically moves a centre by 0.1 eV, or by 0.3 for an early metal's d and 0.7 for a metal's p."}, "notes": ["Our DFT code projects the states on free atoms' orbitals, made orthogonal by Löwdin's method, and our own script averages over energy, so counts and shares are approximate.", "A shell's centre is the mean energy of the middle 80% of its filled states, over all its element's atoms, and its marks are the means around their 10% and 90% points. Its count includes its share of the bonds, so a formally empty shell has one too.", "What a shell has below the lowest energy that is counted, as in the 2s bands of N, O and F, is left out, so its count can be short.", "Energies are from the valence-band top, and states are counted down to −12 eV, or −17 for Ba 5p. A shell may have gaps between its marks, so its centre is a mean and needn't be a level. Weight in a distant band can pull a mark far out, and the centre too.", "The shares of the highest filled and the lowest empty state are means over any states that are degenerate with them. Those within 0.3 eV can differ, since a flatter band nearby can outweigh that state.", "The rest of the states lies in shells that aren't named, such as most elements' outer s, or in no orbital, as between the atoms. Most metals' empty p shells aren't projected on, so their neighbours' counts and shares take in part of that weight.", "The empty d shell of Ba is projected on for the shares, and not for the counts.", "The d shell of Ba is wide enough to take in part of the neighbours' states, so its weight in the filled states can be too high.", "These states are calculated without spin–orbit coupling, which would split Ba 5p.", "The remaining notes are on the crystal's structure and ground state.", "The gap in r²SCAN is typically 20 to 30% too narrow, by our tests."], "structure": {"cell": {"a": 10.483, "b": 8.173, "c": 7.255}, "sites": [["Ba", "4c", 0.0363, 0.25, 0.0982], ["Ba", "8d", 0.1649, 0.0256, 0.602], ["Al", "4c", 0.396, 0.25, 0.8105], ["O", "4c", 0.2316, 0.25, 0.8703], ["O", "4c", 0.4879, 0.25, 0.0163], ["O", "8d", 0.0725, 0.5659, 0.1944], ["H", "4c", 0.2696, 0.25, 0.3391]], "relaxed_in": "r²SCAN", "starting_structure": "a measured one from the Crystallography Open Database"}, "values": {"filled_shells": {"Ba 5p": {"electrons_per_atom": 5.9, "centre_eV": -10.73, "lower_mark_eV": -11.3, "upper_mark_eV": -9.8}, "Al 3p": {"electrons_per_atom": 0.7, "centre_eV": -2.36, "lower_mark_eV": -7.7, "upper_mark_eV": -1.3}, "O 2p": {"electrons_per_atom": 5.4, "centre_eV": -1.25, "lower_mark_eV": -2.8, "upper_mark_eV": -0.4}, "H 1s": {"electrons_per_atom": 1.6, "centre_eV": -0.63, "lower_mark_eV": -2.0, "upper_mark_eV": -0.1}}, "shares_within_0.3_eV_of_the_valence_band_top_percent": {"O 2p": 66, "H 1s": 21, "Ba 5d": 8, "the rest": 5}, "shares_within_0.3_eV_of_the_conduction_band_bottom_percent": {"Ba 5d": 83, "O 2p": 6, "the rest": 10}, "shares_of_the_highest_filled_state_percent": {"H 1s": 51, "O 2p": 30, "Ba 5d": 11, "the rest": 7}, "shares_of_the_lowest_empty_state_percent": {"Ba 5d": 82, "O 2p": 8, "the rest": 10}}, "ground_state": {"method": "r²SCAN", "program": "our DFT code", "energy_above_hull_meV_per_atom": 0, "magnetic_order": "none"}, "notes_on_the_results": {"notes": ["The highest energy at which Ba 5p holds most of the states is −10.10 eV, and the next band begins 6.35 eV above that."]}, "run_times": {"this_property": ["Our DFT code, r²SCAN single point with density of states, 2 runs (36 atoms, 36 k-points, 336-point k-mesh for the density of states): 80 to 87 s each on 16 vCPUs (AMD EPYC).", "Of these, the runs added for the analysis of the shells (methods run: r²SCAN) used 21 vCPU-minutes.", "Of these, the runs added for the analysis of the band edges (methods run: r²SCAN) used 23 vCPU-minutes.", "A calculation may also rest on runs that weren't added for it."]}}